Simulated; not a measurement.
{"formula": "HfTi5Mn4", "space_group": "P4/mmm", "property": "electric field gradients and quadrupole couplings", "method": {"name": "r²SCAN", "program": "dft", "known_error": "In our tests on 74 crystals, none a known magnet or with a U, 83 quadrupole couplings lay typically 10% from the measured ones, but small ones can be far off, and in four salts with nearly degenerate d orbitals Fe's Mössbauer splittings were mostly 1.6 to 3 times too large."}, "notes": ["The gradients are for atoms at rest. Vzz is the tensor's principal value of largest size. A coupling is the size of eQVzz/h, for the isotope's tabulated quadrupole moment Q (Stone, IAEA, INDC(NDS)-0833, 2021). A site's number counts its element's sites in the structure's order.", "Spin–orbit coupling is left out, which can move the gradients at and beside Hf. In our tests it moved some heavy elements' by next to nothing, and Bi's in Bi₂Se₃ by over half.", "The gradients are those of the magnetic state, whose order, uneven filling of the orbitals or slight distortion can give a site a gradient or an asymmetry that the structure's symmetry forbids. Where it makes a site's atoms differ, the largest is given. An NQR line leaves out the hyperfine field of that order, which would split it.", "The remaining notes are on the crystal's structure and ground state.", "r²SCAN can give a metal moments that are too large, or that the real one lacks, and can choose the wrong order."], "caution": "Some of these results are doubtful; see the notes after them.", "values": {"sites": {"Hf": {"Vzz_1e21_V_per_m2": -3.39, "asymmetry": 0.0, "isotope": "177Hf", "quadrupole_coupling_size_MHz": 276, "highest_NQR_line_MHz": 59.2}, "Ti1": {"Vzz_1e21_V_per_m2": 0.61, "asymmetry": 0.0, "isotope": "49Ti", "quadrupole_coupling_size_MHz": 3.62, "highest_NQR_line_MHz": 0.776}, "Ti2": {"Vzz_1e21_V_per_m2": 0.97, "asymmetry": 0.0, "isotope": "49Ti", "quadrupole_coupling_size_MHz": 5.82, "highest_NQR_line_MHz": 1.25}, "Ti3": {"Vzz_1e21_V_per_m2": -0.34, "asymmetry": 0.0, "isotope": "49Ti", "quadrupole_coupling_size_MHz": 2.01, "highest_NQR_line_MHz": 0.431}, "Mn1": {"Vzz_1e21_V_per_m2": 1.42, "asymmetry": 0.0, "Vzz_axis": "along c", "isotope": "55Mn", "quadrupole_coupling_size_MHz": 11.3, "highest_NQR_line_MHz": 3.39}, "Mn2": {"Vzz_1e21_V_per_m2": -0.48, "asymmetry": 0.0, "Vzz_axis": "along c", "isotope": "55Mn", "quadrupole_coupling_size_MHz": 3.86, "highest_NQR_line_MHz": 1.16}}}, "structure": {"cell": {"a": 3.041, "c": 16.152}, "sites": [["Hf", "1a", 0, 0, 0], ["Ti", "1d", 0.5, 0.5, 0.5], ["Ti", "2h", 0.5, 0.5, 0.1314], ["Ti", "2h", 0.5, 0.5, 0.3098], ["Mn", "2g", 0, 0, 0.2191], ["Mn", "2g", 0, 0, 0.4069]], "relaxed_in": "r²SCAN", "starting_structure": "a calculated one from the Alexandria database"}, "ground_state": {"method": "r²SCAN", "program": "dft", "energy_above_hull_meV_per_atom": 44, "magnetic_order": "ferrimagnetic", "kind_of_order_is_decided_in_this_method": false}, "notes_on_the_results": {"notes": ["By Löwdin's projections, Mn1's d orbitals hold 6.00 electrons, and dxy + dx²−y² − (dxz + dyz)/2 − dz² is 0.00, with z along the axis of Vzz; Mn2's d orbitals hold 5.89 electrons, and dxy + dx²−y² − (dxz + dyz)/2 − dz² is −0.01, with z along the axis of Vzz. These counts move charge from anions to cations, so they compare only between sites with like neighbours, and to about 0.03 electron. A positive imbalance makes Vzz more positive, but uneven p orbitals, which aren't counted, often outweigh it.", "At Hf, Ti1, Ti2 and Ti3, a coarser mesh of k-points may change the gradient by up to a quarter, or by 0.04 × 10²¹ V/m² where it is small.", "The remaining notes are on the crystal's structure and ground state.", "The magnetic order is undecided, since the lowest states are too close to rank with confidence."]}, "run_times": {"this_property": ["r²SCAN single point with electric field gradients, 2 runs (10 atoms, spin-polarised): 64 s (1,350 k-points) and 1.7 min (2,646 k-points) on 16 vCPUs (AMD EPYC).", "r²SCAN single point (10 atoms, 576 k-points, spin-polarised): 2.1 min on 4 vCPUs (AMD EPYC).", "Together these used 53 vCPU-minutes."]}}